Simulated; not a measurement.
{"material": "HfO2 with Al on 6.25% of the cation sites and compensating vacancies on 1.56% of the O sites, as a (111) film at 0% biaxial strain", "wanted": "its permittivity, stiffness and piezoelectric constants", "series": ["Fluorite oxides with 2 Al on cation sites and 1 anion vacancy, in a cell of 32 formula units, as a (111) film at 0% strain: the host changes", "HfO2 with 2 X on cation sites and 1 anion vacancy, in a cell of 32 formula units, as a (111) film at 0% strain: the element X changes", "HfO2 with 2n Al on cation sites and n anion vacancies, in a cell of 32 formula units, as a (111) film at 0% strain: the number n changes", "HfO2 with 2 Al on cation sites and 1 anion vacancy, in a cell of 32 formula units, as a (111) film: the strain changes"], "method": "Plane-wave PAW DFT in our DFT code, at 0 K, in a neutral periodic cell of 32 formula units, Hf30Al2O63, with a smooth cutoff centred at 570 eV (510 in HSE06). Structures were searched with the learned potential PET-MAD, and relaxed on the forces of r²SCAN+rVV10. The cations are in one fixed quasi-random arrangement. Vacancies and guest anions are on the lowest sites that a search of each stress-free phase found. The search for the tetragonal phase leans against forms in which Hf and Zr lose their eighth bond, so such a form can lie lower. The film is a bulk cell with no surfaces, whose plane is held at this strain from the same composition's stress-free polar phase (positive is tensile). It can stretch and shear out of that plane. The other phases are clamped to that plane, each in the lowest of the orientations that fit it best. One that wasn't found may last in an orientation that fits less well. Values in r²SCAN, PBEsol and LDA are each relaxed again in that functional, on its own lattice. Gaps are between the last filled and the first empty level on four k-points that include Γ, after a search for lower electronic states, and HSE06's are on the r²SCAN+rVV10 structures. Optical permittivities and Born charges are by perturbation theory, on k-points that our DFT code refines. The ions' harmonic response, the stiffness and the Berry phases are by finite differences on the k-point (¼, ¼, ¼).", "definitions": "Permittivities are relative and at fixed strain, stiffnesses are at fixed field, and piezoelectric constants are the proper ones. All are those of one domain, with no part from moving walls, hopping defects or a change of phase. Axes 1, 2 and 3 are x, y and z, which lie along or near each cell's a, b and c. In the polar phase a is the long axis, and c points along the polarisation as counted from the fluorite structure. The tetragonal phase has a cell like the fluorite's, and its fourfold axis is that of its largest shift, which is usually a. d33f is along the normal of the film, with the plane across it clamped. A mean is a third of the trace. Stiffnesses are the slopes of the stress in the strained state, and C13 is that of σ3. The effective polar frequency is that at which one vibration with all the Born charges' strength would give the ions' part of the permittivity. The shifts are means along axis 3, for a field or a strain along it, and linearity is tested only there. Coordinations are Hoppe's effective ones.", "known_errors": ["Mean errors of r²SCAN+rVV10 against measurements at room temperature, with marks that were set beforehand: monoclinic and polar fluorites' static permittivity, 17% on 4 values (mark 25%); bulk yttria-stabilised zirconia's static permittivity, 21% on 4 values (mark 20%) and 44% on 1 change with doping, which misses; doped tetragonal and cubic films' static permittivity, 41% on 6 values (mark 25%), which misses; yttria-stabilised zirconia's optical permittivity, 9% on 1 value (mark 10%).", "For HfO2 and its alloys alone, the sizes were off by these amounts: static permittivity −31 to +145% (8 values).", "For ZrO2 and its alloys alone, the sizes were off by these amounts: static permittivity −11 to +27% (6 values); optical permittivity +9% (1 value).", "Laboratories differ by up to about half on these permittivities. Stiffnesses, piezoelectric constants, strained films and uncompensated vacancies weren't checked against measurements.", "Against denser k-meshes, in one or two doped cells, the semilocal permittivities, stiffnesses and e33 moved by 0.2% at most, and the shears' e by under 2%, but the one k-point splits tetragonal HfO2's two equal principal values by up to 6%.", "In 16 polar cells VASP, along our DFT code's patterns of shifts, differed on average by 2.9% in the ions' part of ε33, 3.7% in e33 and 0.6% in C33.", "In 3 doped hafnias, the standard deviation between two or three quasi-random arrangements was 0 to 2% in the monoclinic phase's mean static permittivity, 1 to 5% in the polar one's, 18 to 39% in the tetragonal one's and 7 to 43% in e33.", "In 5 doped zirconias, the standard deviation between two or three quasi-random arrangements was 0 to 1% in the monoclinic phase's mean static permittivity, 1 to 10% in the polar one's, 2 to 7% in the tetragonal one's and 3 to 32% in e33."], "doubts": ["Some of these results are doubtful; see the notes after them."], "phases": {"polar orthorhombic (Pca2₁)": {"mean_static_permittivity": {"r²SCAN+rVV10": 23.0, "r²SCAN": 23.1, "PBEsol": 24.2, "LDA": 23.0}, "static_permittivity_normal_to_the_film": {"r²SCAN+rVV10": 24.5, "r²SCAN": 24.2, "PBEsol": 26.0, "LDA": 24.5}, "static_permittivity_11_22_33": {"r²SCAN+rVV10": [19.1, 23.2, 26.7], "r²SCAN": [19.2, 24.2, 26.0], "PBEsol": [20.4, 24.7, 27.6], "LDA": [19.6, 23.5, 25.8]}, "mean_optical_permittivity": {"r²SCAN+rVV10": 4.63, "r²SCAN": 4.6, "PBEsol": 5.03, "LDA": 5.05}, "e33_C_per_m2": {"r²SCAN+rVV10": -1.55, "r²SCAN": -1.28, "PBEsol": -1.52, "LDA": -1.36}, "e31_C_per_m2": {"r²SCAN+rVV10": -1.99, "r²SCAN": -2.02, "PBEsol": -1.97, "LDA": -1.14}, "e32_C_per_m2": {"r²SCAN+rVV10": -1.67, "r²SCAN": -1.51, "PBEsol": -1.62, "LDA": -1.44}, "e15_C_per_m2": {"r²SCAN+rVV10": -0.39, "r²SCAN": -0.37, "PBEsol": -0.42, "LDA": -0.18}, "e24_C_per_m2": {"r²SCAN+rVV10": 0.82, "r²SCAN": 0.83, "PBEsol": 0.83, "LDA": 0.91}, "d33f_pm_per_V": {"r²SCAN+rVV10": -3.75, "r²SCAN": -3.06, "PBEsol": -3.8, "LDA": -2.16}, "C11_C22_C33_GPa": {"r²SCAN+rVV10": [336, 400, 406], "r²SCAN": [320, 396, 407], "PBEsol": [328, 381, 388], "LDA": [374, 407, 412]}, "C23_C13_C12_GPa": {"r²SCAN+rVV10": [133, 98, 130], "r²SCAN": [133, 94, 123], "PBEsol": [129, 100, 128], "LDA": [142, 124, 153]}, "C44_C55_C66_GPa": {"r²SCAN+rVV10": [76, 62, 108], "r²SCAN": [78, 61, 103], "PBEsol": [71, 59, 103], "LDA": [76, 74, 114]}, "gap_eV": {"r²SCAN+rVV10": 4.26, "r²SCAN": 4.3, "PBEsol": 3.78, "LDA": 3.77, "HSE06": 5.4}, "lattice_constants_A": {"r²SCAN+rVV10": [5.227, 4.998, 5.023], "r²SCAN": [5.25, 5.009, 5.038], "PBEsol": [5.222, 4.998, 5.021], "LDA": [5.167, 4.961, 4.976]}, "what_explains_them_in_r²SCAN+rVV10": {"angles_deg": [90.1, 90.1, 90.0], "volume_per_cation_site_A3": 32.81, "density_g_per_cm3": 10.149, "by_element": {"Al": {"coordination": 5.0, "bond_A": 1.901, "bader_charge_e": 2.59, "mean_born_charge_e": 3.35, "shift_against_O_pm_per_MV_per_cm": 1.2, "shift_against_O_pm_per_percent_of_strain": -2.18}, "Hf": {"coordination": 6.6, "bond_A": 2.122, "bader_charge_e": 2.73, "mean_born_charge_e": 5.15, "shift_against_O_pm_per_MV_per_cm": 0.92, "shift_against_O_pm_per_percent_of_strain": -1.0}, "O": {"coordination": 3.3, "bond_A": 2.106, "bader_charge_e": -1.38, "mean_born_charge_e": -2.56}}, "mean_stress_in_the_plane_GPa": -0.4, "anions'_mean_polar_shift_A": 0.242, "vacancies'_and_guest_anions'_sites": [{"what": "anion vacancy", "bonded_sites": ["Al", "Hf", "Hf"], "nearest_dopant_A": 2.1}], "effective_polar_frequency_per_cm": 290, "ions'_part_of_the_permittivity_33": {"linear": 22.1, "between fields of ±1 MV/cm": 22.1}, "with_the_ions_clamped": {"e33_C_per_m2": 0.55, "C33_GPa": 462}, "ions'_part_of_e33_C_per_m2": {"linear": -2.1, "between strains of ±0.5%": -2.09}}}, "tetragonal (P4₂/nmc)": {"orientation": "It has its fourfold axis at about 55° to the film's normal.", "mean_static_permittivity": {"r²SCAN+rVV10": 28.5, "r²SCAN": 29.5, "PBEsol": 30.6, "LDA": 29.0}, "static_permittivity_normal_to_the_film": {"r²SCAN+rVV10": 29.3, "r²SCAN": 30.0, "PBEsol": 31.4, "LDA": 30.0}, "static_permittivity's_principal_values": {"r²SCAN+rVV10": [20.6, 30.8, 34.2], "r²SCAN": [20.8, 31.6, 36.0], "PBEsol": [22.2, 32.6, 37.1], "LDA": [21.5, 31.5, 33.9]}, "mean_optical_permittivity": {"r²SCAN+rVV10": 4.62, "r²SCAN": 4.59, "PBEsol": 5.01, "LDA": 5.03}, "gap_eV": {"r²SCAN+rVV10": 4.73, "r²SCAN": 4.76, "PBEsol": 4.17, "LDA": 4.15, "HSE06": 5.89}, "lattice_constants_A": {"r²SCAN+rVV10": [5.195, 5.044, 5.05], "r²SCAN": [5.216, 5.056, 5.062], "PBEsol": [5.191, 5.044, 5.049], "LDA": [5.136, 5.002, 5.006]}, "share_of_Hf_and_Zr_with_eight_bonds_of_those_that_vacancies_allow": {"r²SCAN+rVV10": 0.46, "r²SCAN": 0.42, "PBEsol": 0.42, "LDA": 0.5}, "what_explains_them_in_r²SCAN+rVV10": {"angles_deg": [89.3, 90.1, 89.8], "volume_per_cation_site_A3": 33.08, "density_g_per_cm3": 10.067, "by_element": {"Al": {"coordination": 4.0, "bond_A": 1.797, "bader_charge_e": 2.58, "mean_born_charge_e": 3.09, "shift_against_O_pm_per_MV_per_cm": 0.78}, "Hf": {"coordination": 6.5, "bond_A": 2.127, "bader_charge_e": 2.73, "mean_born_charge_e": 5.17, "shift_against_O_pm_per_MV_per_cm": 1.17}, "O": {"coordination": 3.1, "bond_A": 2.1, "bader_charge_e": -1.38, "mean_born_charge_e": -2.56}}, "mean_stress_in_the_plane_GPa": 1.2, "anions'_mean_tetragonal_shift_along_a_b_c_A": [0.31, 0.02, 0.03], "vacancies'_and_guest_anions'_sites": [{"what": "anion vacancy", "bonded_sites": ["Al", "Hf", "Hf", "Hf"], "nearest_dopant_A": 2.1}], "effective_polar_frequency_per_cm": 252, "ions'_part_of_the_permittivity_33": {"linear": 28.2, "between fields of ±1 MV/cm": 28.2}}}, "monoclinic (P2₁/c)": {"orientation": "It has its long axis (when stress-free) at about 55° to the film's normal, its twofold axis at about 55° to the film's normal and the normal within its acute angle.", "mean_static_permittivity": {"r²SCAN+rVV10": 25.7, "r²SCAN": 25.3, "PBEsol": 26.1, "LDA": 28.5}, "static_permittivity_normal_to_the_film": {"r²SCAN+rVV10": 21.1, "r²SCAN": 21.1, "PBEsol": 21.9, "LDA": 30.2}, "static_permittivity's_principal_values": {"r²SCAN+rVV10": [15.4, 23.5, 38.3], "r²SCAN": [15.8, 23.7, 36.5], "PBEsol": [16.2, 24.3, 37.6], "LDA": [17.1, 25.5, 42.8]}, "mean_optical_permittivity": {"r²SCAN+rVV10": 4.46, "r²SCAN": 4.44, "PBEsol": 4.84, "LDA": 4.89}, "gap_eV": {"r²SCAN+rVV10": 4.66, "r²SCAN": 4.72, "PBEsol": 4.17, "LDA": 4.35, "HSE06": 5.84}, "lattice_constants_A": {"r²SCAN+rVV10": [5.025, 5.142, 5.374], "r²SCAN": [5.035, 5.157, 5.398], "PBEsol": [5.027, 5.142, 5.374], "LDA": [4.994, 5.081, 5.283]}, "what_explains_them_in_r²SCAN+rVV10": {"angles_deg": [84.8, 88.4, 90.6], "volume_per_cation_site_A3": 34.56, "density_g_per_cm3": 9.636, "by_element": {"Al": {"coordination": 4.8, "bond_A": 1.883, "bader_charge_e": 2.59, "mean_born_charge_e": 3.29, "shift_against_O_pm_per_MV_per_cm": 1.13}, "Hf": {"coordination": 6.1, "bond_A": 2.107, "bader_charge_e": 2.73, "mean_born_charge_e": 5.15, "shift_against_O_pm_per_MV_per_cm": 0.54}, "O": {"coordination": 3.1, "bond_A": 2.092, "bader_charge_e": -1.38, "mean_born_charge_e": -2.56}}, "mean_stress_in_the_plane_GPa": 3.0, "vacancies'_and_guest_anions'_sites": [{"what": "anion vacancy", "bonded_sites": ["Al", "Hf", "Hf"], "nearest_dopant_A": 2.1}], "effective_polar_frequency_per_cm": 266, "ions'_part_of_the_permittivity_33": {"linear": 13.9, "between fields of ±1 MV/cm": 13.9}}}}, "r²SCAN+rVV10_structure_of_the_polar_phase": {"cell_A": [[10.454, 0.0, -0.019], [0.009, 9.996, -0.019], [0.009, 0.0, 10.046]], "fractional_positions": {"Al": "0.0021 0.9966 0.9932; 0.7824 0.5042 0.7306", "Hf": "0.9850 0.9932 0.4999; 0.0136 0.7616 0.7544; 0.0159 0.7665 0.2410; 0.9764 0.4923 0.9939; 0.9871 0.4956 0.4983; 0.0042 0.2540 0.7521; 0.0167 0.2549 0.2499; 0.7668 0.9892 0.7564; 0.7607 0.9877 0.2562; 0.7327 0.7453 0.9841; 0.7345 0.7578 0.5018; 0.7682 0.4907 0.2542; 0.7259 0.2735 0.9862; 0.7379 0.2659 0.5115; 0.4900 0.9892 0.0019; 0.4850 0.9917 0.5036; 0.5149 0.7504 0.7484; 0.5187 0.7538 0.2495; 0.4748 0.4891 0.0047; 0.4856 0.4911 0.5048; 0.5107 0.2575 0.7497; 0.5226 0.2580 0.2569; 0.2650 0.9904 0.7548; 0.2699 0.9913 0.2512; 0.2352 0.7576 0.0008; 0.2324 0.7592 0.5005; 0.2592 0.4917 0.7504; 0.2644 0.4886 0.2540; 0.2275 0.2528 0.0015; 0.2342 0.2586 0.5036", "O": "0.8640 0.8501 0.8713; 0.8843 0.8594 0.6224; 0.8638 0.8531 0.3697; 0.8999 0.9123 0.1174; 0.9287 0.5924 0.8155; 0.8171 0.5919 0.5695; 0.9357 0.5926 0.3169; 0.8174 0.5933 0.0786; 0.8450 0.3752 0.8630; 0.8872 0.3650 0.6249; 0.8687 0.3562 0.3748; 0.8790 0.3419 0.1168; 0.9176 0.1017 0.8658; 0.8268 0.1020 0.5930; 0.9270 0.0940 0.3268; 0.6138 0.8856 0.8728; 0.6354 0.8973 0.6254; 0.6168 0.8948 0.3740; 0.6475 0.8819 0.1225; 0.6826 0.6411 0.8122; 0.5639 0.6648 0.5651; 0.6834 0.6569 0.3229; 0.5636 0.6565 0.0667; 0.5922 0.3763 0.8898; 0.6422 0.4023 0.6415; 0.6193 0.3944 0.3832; 0.6314 0.3960 0.1303; 0.6749 0.1521 0.8263; 0.5694 0.1637 0.5720; 0.6876 0.1588 0.3328; 0.6020 0.1389 0.0887; 0.3654 0.8544 0.8770; 0.3835 0.8551 0.6272; 0.3676 0.8545 0.3763; 0.3940 0.8567 0.1255; 0.4278 0.5878 0.8222; 0.3159 0.5901 0.5703; 0.4337 0.5864 0.3199; 0.3098 0.5876 0.0749; 0.3503 0.3565 0.8765; 0.3831 0.3575 0.6275; 0.3693 0.3533 0.3792; 0.3836 0.3481 0.1285; 0.4307 0.0913 0.8282; 0.3202 0.0920 0.5764; 0.4367 0.0901 0.3238; 0.3260 0.0917 0.0727; 0.1104 0.9016 0.8842; 0.1338 0.8965 0.6284; 0.1149 0.8962 0.3763; 0.1493 0.8848 0.1308; 0.1799 0.6621 0.8213; 0.0669 0.6625 0.5724; 0.1803 0.6602 0.3197; 0.0585 0.6639 0.0631; 0.1023 0.3884 0.8741; 0.1325 0.3935 0.6255; 0.1184 0.3931 0.3755; 0.1299 0.3916 0.1242; 0.1750 0.1569 0.8216; 0.0676 0.1582 0.5760; 0.1831 0.1580 0.3250; 0.0663 0.1428 0.0779"}}, "notes_on_the_results": {"doubts": ["In every method the tetragonal cell has distorted with the cell's own period, and only 42 to 50% of the Hf and Zr that could have eight bonds keep them. That can halve its permittivity.", "In every method the monoclinic cell lies 25 to 41% of the way from the pure phase to the polar phase or the tetragonal phase, so its permittivity can be far from an undistorted one's."]}, "run_times": ["one phase's search with PET-MAD, and its r²SCAN+rVV10 relaxations in our DFT code, 6 runs (95 atoms): 929 to 3,244 s each on 4 vCPUs (AMD EPYC).", "one phase's r²SCAN+rVV10 relaxations in our DFT code as a clamped film, with starts and steps from PET-MAD, 3 runs (95 atoms): 159 to 243 s each on 8 vCPUs (AMD EPYC).", "r²SCAN+rVV10 relaxations and responses to fields and strains, for 3 phases, in our DFT code (95 atoms): 3,292 s on 16 vCPUs (AMD EPYC).", "the phases relaxed again in r²SCAN, in our DFT code, with steps from PET-MAD (95 atoms): 311 s on 8 vCPUs (AMD EPYC).", "r²SCAN relaxations and responses to fields and strains, for 3 phases, in our DFT code (95 atoms): 1,361 s on 16 vCPUs (AMD EPYC).", "the phases relaxed again in PBEsol, in our DFT code, with steps from PET-MAD (95 atoms): 145 s on 8 vCPUs (AMD EPYC).", "PBEsol relaxations and responses to fields and strains, for 3 phases, in our DFT code (95 atoms): 1,039 s on 16 vCPUs (AMD EPYC).", "the phases relaxed again in LDA, in our DFT code, with steps from PET-MAD (95 atoms): 225 s on 8 vCPUs (AMD EPYC).", "LDA relaxations and responses to fields and strains, for 3 phases, in our DFT code (95 atoms): 896 s on 16 vCPUs (AMD EPYC).", "HSE06 single points in our DFT code, with a search for lower electronic states (95 atoms): 30 s on one H100."]}